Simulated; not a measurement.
{"formula": "BaMnSiSe4", "space_group": "P2_1/m", "property": "refractive index and optical absorption", "method": {"name": "r²SCAN+rVV10 by independent particles, moved to HSE06's gap, without excitons, local fields, phonons or spin–orbit coupling", "program": "dft", "known_error": "We have no test on magnets, and in our tests on 54 other crystals with direct gaps over 1.2 eV, it missed the refractive index measured below the gap by 3% on average."}, "notes": ["In a magnet one shift for all transitions is crude, and those within an ion's own shell, which colour many such crystals, are missing.", "The onsets share the error of HSE06's gap. In our tests on eight chalcogenides of divalent manganese, HSE06 missed the measured gap by 0.3 eV on average, and was about 1 eV too narrow in the one oxide.", "The remaining notes are on the crystal's structure and ground state.", "Without a U, the gap in r²SCAN+rVV10 of a compound with moments on an open d shell can be several times too narrow.", "r²SCAN+rVV10 can choose the wrong magnetic order, or give one to a crystal that really has none."], "values": {"refractive_index_at_long_wavelengths": 2.46, "electronic_permittivity": 6.06, "refractive_index_at_589_nm": 2.62, "refractive_index_at_589_nm_by_polarisation": {"at 49° from a": 2.6, "at 33° from b": 2.62, "at 23° from c": 2.66}, "birefringence_at_long_wavelengths": 0.062, "birefringence_at_589_nm": 0.054, "abbe_number": null, "onset_of_direct_absorption_at_1_per_μm_eV": 2.91, "onset_above_band_gap_eV": 0.56, "onset_of_direct_absorption_at_10_per_μm_eV": 3.42, "direct_absorption_at_589_nm_per_μm": 0, "efficiency_of_an_ideal_solar_cell_0.5_μm_thick_by_direct_absorption_percent": 6.5}, "structure": {"cell": {"a": 6.25, "b": 7.084, "c": 8.663, "beta": 105.61}, "sites": [["Ba", "2e", 0.2371, 0.25, 0.0638], ["Mn", "2e", 0.1671, 0.25, 0.5134], ["Si", "2e", 0.7814, 0.25, 0.6826], ["Se", "2e", 0.5327, 0.25, 0.4423], ["Se", "2e", 0.6613, 0.25, 0.9049], ["Se", "4f", 0.034, 0.0071, 0.7115]], "relaxed_in": "r²SCAN+rVV10", "starting_structure": "a calculated one from the Alexandria database"}, "ground_state": {"method": "r²SCAN+rVV10", "program": "dft", "energy_above_hull_meV_per_atom": 69, "magnetic_order": "antiferromagnetic"}, "notes_on_the_results": {"notes": ["Every transition is moved up by 0.63 eV, which makes the least direct gap 2.49 eV, as in HSE06. The band gap in HSE06 is 2.35 eV, and without phonons nothing is absorbed between the two.", "The transition across r²SCAN+rVV10's least direct gap is forbidden or nearly so: its Kane energy 2|p|²/m is under 0.01 eV. The first transition at that point whose mean Kane energy is 1 eV or more lies 1.75 eV higher.", "Direct absorption that is under 1 per μm, but can still matter in a thick piece, begins at the least direct gap of 2.49 eV.", "Some polarisation reaches 1 per μm at 2.61 eV, and at 3.03 eV all of them do, a spread of 0.41 eV. The first polarisation lies nearly perpendicular to the ac plane and the last at 16° from c, 81° apart. In between, the strongest absorption falls back to 0.85 per μm, at 2.70 eV.", "Up to 9 eV, the mean ε₂, smoothed by 0.1 eV, has a peak of 9.2 at 6.3 eV.", "The mean index rises by 0.1587 from 656 to 486 nm, for an Abbe number of 10.2, which doesn't count, since the crystal absorbs at or near those wavelengths.", "Sunlight (AM1.5G) offers 8.3 mA/cm² above the band gap of 2.35 eV, of which a film 500 nm thick on a mirror, with no reflection at its front, absorbs 3.5 by direct transitions. With only the radiative loss of a perfect absorber with that gap, a film's efficiency would be 6.5%."]}, "run_times": {"this_property": ["HSE06 single point with band energies (28 atoms, 12 k-points, bands at 5 k-points, spin-polarised): 66 s on 32 vCPUs (AMD EPYC).", "r²SCAN+rVV10 single point with independent-particle optics (28 atoms, 60 k-points, 359 bands, k·p interpolation between the k-points, spin-polarised): 3.6 min on 16 vCPUs (AMD EPYC).", "r²SCAN+rVV10 single point with independent-particle optics (28 atoms, 60 k-points, 1 k-point for the optics, 90 empty bands, spin-polarised): 1.9 min on 16 vCPUs (AMD EPYC).", "Together these used 2.0 vCPU-hours."]}}